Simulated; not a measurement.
{"formula": "CoSn", "space_group": "P6/mmm", "property": "electron–phonon coupling and superconductivity", "method": {"name": "An attempt at harmonic phonons and their coupling to the electrons by linear response in r²SCAN, without spin–orbit coupling, and then at the isotropic Eliashberg equations, with an assumed μ* of 0.13, the conventional value (arXiv:cond-mat/9604124), which we take at the phonons' root mean square energy", "program": "dft", "known_error": "In our tests on 39 superconductors it gave 0.3 to 5.5 times the measured transition temperature, and typically 1.3 times, on 20 its λ was typically 1.5 times the value inferred from experiment, and a few metals that hardly superconduct, or don't, got transitions of up to 12 K."}, "notes": ["The remaining notes are on the crystal's structure and ground state.", "r²SCAN puts the magnetic metals Cr, Fe and Co too low in energy beside many of their compounds, so one that has been made can seem unstable, most of all where that element is among its competing phases. r²SCAN puts grey tin, the reference for Sn, about 0.1 eV per atom too far below white tin, the metal (against the real difference in Mehl et al., arXiv:2010.07168). So a metal's formation energy can be about 0.1 eV too high for each Sn atom, as our fit to measured intermetallics also finds, with a wide scatter. That changes its energy above the hull only where elemental Sn is a competing phase.", "r²SCAN can give a metal moments that are too large, or that the real one lacks, and can choose the wrong order."], "caution": "Some of these results are doubtful; see the notes after them.", "structure": {"cell": {"a": 5.256, "c": 4.291}, "sites": [["Co", "3f", 0.5, 0, 0], ["Sn", "1a", 0, 0, 0], ["Sn", "2d", "1/3", "2/3", 0.5]], "relaxed_in": "r²SCAN", "starting_structure": "a calculated one from the Materials Project"}, "values": {"electron_phonon_coupling_lambda": null, "superconducting_temperature_K": null}, "measured": ["The measured resistivity is 120 μΩ cm, in the basal plane, at an unstated temperature, on a single crystal (quoted by Nakatani et al., arXiv:2508.21711, 2025).", "A measured resistivity includes scattering by defects, and in a magnet by spins."], "ground_state": {"method": "r²SCAN", "program": "dft", "energy_above_hull_meV_per_atom": 52, "magnetic_order": "antiferromagnetic"}, "notes_on_the_results": {"notes": ["No value is given. The ground state has moments, which a run in PBEsol didn't keep, and this calculation is of the crystal without them.", "The run's numbers follow all the same. They may be far off.", "The DFT code relaxed the crystal again in r²SCAN, where its volume is 2.9% smaller and its cell's proportions change by 2%. Linear response gave its harmonic phonons and their coupling to the electrons, on a mesh that stands for a supercell 13 Å wide. The electrons' smearing of 0.4 eV, with which the phonons were calculated, can hide a weak charge-density wave. For the sums over the Fermi surface, the phonons and their coupling were interpolated onto a much denser mesh.", "Coupling: λ = 0.15, with 0.36 states per eV per atom at r²SCAN's Fermi level. The density of states is averaged over much less than 0.1 eV, and a mean over that range differs from it. The phonons that couple have a logarithmic mean of 18.0 meV and a root mean square of 20.3 meV, so λ⟨ω²⟩ = 62 meV². That product goes inversely as the mass of the atoms that move, so it weighs light atoms most, and compares the strength of scattering only between crystals of like masses. The highest phonon is 37.0 meV.", "Phonons under 18.2 meV give half of λ. By wavevector, the 42% of the zone that couples most strongly gives half. The three lowest of the 18 branches give 15%. By the atoms that move, Co gives 0.07 and Sn gives 0.08.", "Transition: the isotropic Eliashberg equations give none down to 0.1 K with an assumed repulsion of μ* = 0.13, or even 0.10.", "The coupling makes the electrons 1 + λ = 1.15 times as heavy, and with that their heat capacity over the temperature is γ = 1.94 mJ/(mol K²) per formula unit. The bands alone give a plasma energy of E = 4.4 eV and a Fermi speed of v = 0.59 × 10⁶ m/s, in the mean over directions. With no isotropic transition, no gap, penetration depth or coherence length is given.", "With an eighth of the points on the mesh for the Fermi surface, λ comes out 9% lower. That is usually mostly the coarser mesh's own error, and no error bar. The full mesh's density of states is within 3% of the converged one. The phonons' own mesh wasn't refined. The phonons were calculated directly at none of the wavevectors that would double the primitive cell, so an instability there could be missed.", "The remaining notes are on the crystal's structure and ground state.", "Learned potentials relaxed some other structures of this formula and put them higher, and DFT didn't calculate them, so one may still be lower.", "A non-collinear magnetic order, of which none was calculated, is likely to be lower.", "In its magnetic order, a distortion strains the crystal by up to 1.7% and shifts atoms by up to 0.02 Å, which is averaged out in the structure that is given."]}, "run_times": {"this_property": ["r²SCAN single point, 2 runs (6 atoms): 8 s (150 k-points) and 18 s (1,200 k-points) on 4 vCPUs (Intel Xeon).", "r²SCAN relaxation (6 atoms, 441 k-points, 6 steps): 22 s on 4 vCPUs (Intel Xeon).", "r²SCAN DFPT electron–phonon coupling with its ground state, Boltzmann resistivity and Eliashberg equations (6 atoms, 9×9×9 k-mesh, 3×3×3 q-mesh, 20×20×20 fine k- and q-mesh): 65 min on 60 vCPUs (Intel Xeon).", "Together these used 65 vCPU-hours."]}}